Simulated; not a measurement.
{"formula": "Sr2ZnMoN4", "space_group": "Pmmn", "property": "refractive index and optical absorption", "method": {"name": "r²SCAN by independent particles, moved to HSE06's gap, without excitons, local fields, phonons or spin–orbit coupling", "program": "dft", "known_error": "In our tests on 54 crystals with direct gaps over 1.2 eV, it missed the refractive index measured below the gap by 3% on average, while Abbe numbers were about a quarter too high, and absorption near the edge was often only half the measured."}, "notes": ["The onsets share the error of HSE06's gap. In our tests on 150 semiconductors to which it gave 1 to 4 eV, HSE06 missed the measured gap by 0.3 eV on average, and was up to about 1 eV too narrow in ionic ones.", "Coordinates of k are in the reciprocal axes of the conventional cell.", "The remaining notes are on the crystal's structure and ground state.", "The gap in r²SCAN is typically 20 to 30% too narrow, by our tests."], "values": {"refractive_index_at_long_wavelengths": 2.43, "electronic_permittivity": 5.89, "refractive_index_at_589_nm": 2.57, "refractive_index_at_589_nm_by_polarisation": {"along a": 2.53, "along b": 2.7, "along c": 2.49}, "birefringence_at_long_wavelengths": 0.14, "birefringence_at_589_nm": 0.213, "abbe_number": null, "onset_of_direct_absorption_at_1_per_μm_eV": 2.6, "onset_above_band_gap_eV": 0.18, "onset_of_direct_absorption_at_10_per_μm_eV": 3.84, "direct_absorption_at_589_nm_per_μm": 0, "efficiency_of_an_ideal_solar_cell_0.5_μm_thick_by_direct_absorption_percent": 9.4}, "structure": {"origin_choice": 2, "cell": {"a": 5.843, "b": 6.991, "c": 6.164}, "sites": [["Sr", "4e", 0.25, 0.0002, 0.2409], ["Zn", "2a", 0.25, 0.25, 0.7851], ["Mo", "2b", 0.25, 0.75, 0.8017], ["N", "4e", 0.25, 0.5183, 0.6475], ["N", "4f", 0.5026, 0.25, 0.0133]], "relaxed_in": "r²SCAN", "starting_structure": "a calculated one from the Alexandria database"}, "ground_state": {"method": "r²SCAN", "program": "dft", "energy_above_hull_meV_per_atom": 21, "magnetic_order": "none"}, "notes_on_the_results": {"notes": ["Every transition is moved up by 0.73 eV, which makes the least direct gap 2.45 eV, as in HSE06. The band gap in HSE06 is 2.42 eV, and without phonons nothing is absorbed between the two.", "The transition across r²SCAN's least direct gap, at the zone-boundary point k = (0, 0, 0.5), is forbidden or nearly so: its Kane energy 2|p|²/m is under 0.01 eV. The first transition at that point whose mean Kane energy is 1 eV or more lies 1.91 eV higher.", "Some polarisation reaches 1 per μm at 2.57 eV, and at 3.32 eV all of them do, a spread of 0.75 eV. By axis, it is first reached at 3.04 eV along a, 2.57 eV along b and 3.32 eV along c.", "Up to 9 eV, the mean ε₂, smoothed, has peaks of 8.1 at 4.5 eV and 7.7 at 5.9 eV.", "The mean index rises by 0.1705 from 656 to 486 nm, for an Abbe number of 9.2, which doesn't count, since the crystal absorbs at or near those wavelengths.", "Sunlight (AM1.5G) offers 7.2 mA/cm² above the band gap of 2.42 eV, of which a film 500 nm thick on a mirror, with no reflection at its front, absorbs 4.8. With only the radiative loss of a perfect absorber with that gap, a film's efficiency would be 9.4%."]}, "run_times": {"this_property": ["HSE06 single point with band energies (16 atoms, 32 k-points, bands at 2 k-points): 18 s on 16 vCPUs (AMD EPYC).", "r²SCAN single point with independent-particle optics, 2 runs (16 atoms, 72 k-points): 24 s (1 k-point for the optics, 54 empty bands) and 7.8 min (83 empty bands) on 4 vCPUs (AMD EPYC).", "Together these used 38 vCPU-minutes."]}}